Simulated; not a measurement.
{"series": "AlN with 4 Ca on cation sites and 2 X on cation sites, in a cell of 48 formula units, stress-free", "what_changes": "the element X", "about": "These values are gathered from the members' own records, and the series may have further members that aren't given here. A pair of members is compared in the methods that have both. The methods disagree on it if two put it in opposite orders, each by more than any stated margin, and it's otherwise too close to tell if one is within that margin. Signs are counted likewise. A percentage is null where the mean size is within the margin. Agreement between methods doesn't show that they're right.", "quantities": [{"quantity": "the rock salt phase's energy over the wurtzite phase's, in meV per formula unit", "methods_and_checks": ["DFT, from structures that the learned potential PET-MAD proposed. Each semilocal functional has its own relaxations, and any other method is a single point on those of r²SCAN+rVV10. Rock salt's cations are always quasi-random. The nearest checks against measurements follow, for r²SCAN+rVV10. The dopant's share past which rock salt is lower than wurtzite, against where it first appears in films: 33% off on 4 values (mark 25%). This missed our marks. It's 49% against 35 to 40% in AlScN, 37% against 58% in ZnMgO, and 19% against 30% in AlCrN."], "members": [{"member": "Ta", "r²SCAN+rVV10": 316.3, "r²SCAN": 359.5, "PBEsol": 220.3, "LDA": 205.5, "HSE06": 314.4}, {"member": "V", "r²SCAN+rVV10": 334.3, "r²SCAN": 376.8, "PBEsol": 236.7, "LDA": 220.5, "HSE06": 341.2}], "agreement": {"margin": 2.0, "all methods": {"on_each_member's_sign": {"agree": 2, "disagree": 0}, "on_each_pair's_order": {"agree": 1, "disagree": 0}}, "r²SCAN against r²SCAN+rVV10": {"on_each_member's_sign": {"agree": 2, "disagree": 0}, "on_each_pair's_order": {"agree": 1, "disagree": 0}, "mean_difference": 42.8, "mean_absolute_difference_as_percent_of_the_mean_size": 13.2, "mean_absolute_difference_in_changes_between_members_as_percent_of_their_mean_size": 3.9}, "PBEsol against r²SCAN+rVV10": {"on_each_member's_sign": {"agree": 2, "disagree": 0}, "on_each_pair's_order": {"agree": 1, "disagree": 0}, "mean_difference": -96.8, "mean_absolute_difference_as_percent_of_the_mean_size": 29.8, "mean_absolute_difference_in_changes_between_members_as_percent_of_their_mean_size": 8.9}, "LDA against r²SCAN+rVV10": {"on_each_member's_sign": {"agree": 2, "disagree": 0}, "on_each_pair's_order": {"agree": 1, "disagree": 0}, "mean_difference": -112.0, "mean_absolute_difference_as_percent_of_the_mean_size": 34.5, "mean_absolute_difference_in_changes_between_members_as_percent_of_their_mean_size": 16.7}, "HSE06 against r²SCAN+rVV10": {"on_each_member's_sign": {"agree": 2, "disagree": 0}, "on_each_pair's_order": {"agree": 1, "disagree": 0}, "mean_difference": 2.5, "mean_absolute_difference_as_percent_of_the_mean_size": 1.4, "mean_absolute_difference_in_changes_between_members_as_percent_of_their_mean_size": 48.9}}}, {"quantity": "the wurtzite phase's gap, in eV", "methods_and_checks": ["DFT, from structures that the learned potential PET-MAD proposed. Each semilocal functional has its own relaxations, and any other method is a single point on those of r²SCAN+rVV10. The gap counts a defect's level. The nearest checks against measurements follow. The HSE06 gap, against AlScN, AlBN, AlYN and ZnMgO films: 12% off on 13 values (mark 10%); the changes are 39% off; 7 of 8 go the right way. This missed our marks."], "members": [{"member": "Ta", "r²SCAN+rVV10": 2.86, "r²SCAN": 2.88, "PBEsol": 2.47, "LDA": 2.44, "HSE06": 3.78}, {"member": "V", "r²SCAN+rVV10": 1.39, "r²SCAN": 1.39, "PBEsol": 1.17, "LDA": 1.14, "HSE06": 2.43}], "agreement": {"margin": 0.03, "all methods": {"on_each_member's_sign": {"agree": 2, "disagree": 0}, "on_each_pair's_order": {"agree": 1, "disagree": 0}}, "r²SCAN against r²SCAN+rVV10": {"on_each_member's_sign": {"agree": 2, "disagree": 0}, "on_each_pair's_order": {"agree": 1, "disagree": 0}, "mean_difference": 0.01, "mean_absolute_difference_as_percent_of_the_mean_size": 0.5, "mean_absolute_difference_in_changes_between_members_as_percent_of_their_mean_size": 1.4}, "PBEsol against r²SCAN+rVV10": {"on_each_member's_sign": {"agree": 2, "disagree": 0}, "on_each_pair's_order": {"agree": 1, "disagree": 0}, "mean_difference": -0.305, "mean_absolute_difference_as_percent_of_the_mean_size": 14.4, "mean_absolute_difference_in_changes_between_members_as_percent_of_their_mean_size": 11.6}, "LDA against r²SCAN+rVV10": {"on_each_member's_sign": {"agree": 2, "disagree": 0}, "on_each_pair's_order": {"agree": 1, "disagree": 0}, "mean_difference": -0.335, "mean_absolute_difference_as_percent_of_the_mean_size": 15.8, "mean_absolute_difference_in_changes_between_members_as_percent_of_their_mean_size": 11.6}, "HSE06 against r²SCAN+rVV10": {"on_each_member's_sign": {"agree": 2, "disagree": 0}, "on_each_pair's_order": {"agree": 1, "disagree": 0}, "mean_difference": 0.98, "mean_absolute_difference_as_percent_of_the_mean_size": 46.1, "mean_absolute_difference_in_changes_between_members_as_percent_of_their_mean_size": 8.2}}}, {"quantity": "the barrier to uniform reversal by the layered hexagonal structure, in meV per formula unit", "methods_and_checks": ["DFT, from structures that the learned potential PET-MAD proposed. Each semilocal functional has its own relaxations, and any other method is a single point on those of r²SCAN+rVV10. A barrier is its top over the starting state, so it leaves out the larger climb from any lower structure on the way. Barriers have no measured values. The nearest checks against measurements follow, for r²SCAN+rVV10. The steepest slope of a uniform reversal's energy against its polarisation, in stress-free cells, against alloy films' coercive fields: 4.0 times as large on 9 values (mark 50%). This missed our marks. In clamped AlScN it's 6 times. Films switch by nuclei and moving walls. That slope's relative changes, against those of coercive fields: the changes are 39% off; 12 of 14 go the right way. This met our marks."], "members": [{"member": "Ta", "r²SCAN+rVV10": 188.1, "r²SCAN": 197.8, "PBEsol": 151.7, "LDA": 148.3, "HSE06": 186.0}, {"member": "V", "r²SCAN+rVV10": 188.3, "r²SCAN": 198.0, "PBEsol": 152.2, "LDA": 148.1, "HSE06": 190.0}], "agreement": {"margin": 2.0, "all methods": {"on_each_member's_sign": {"agree": 2, "disagree": 0}, "on_each_pair's_order": {"agree": 0, "disagree": 0, "too_close_to_tell": 1}}, "r²SCAN against r²SCAN+rVV10": {"on_each_member's_sign": {"agree": 2, "disagree": 0}, "on_each_pair's_order": {"agree": 0, "disagree": 0, "too_close_to_tell": 1}, "mean_difference": 9.7, "mean_absolute_difference_as_percent_of_the_mean_size": 5.2, "mean_absolute_difference_in_changes_between_members_as_percent_of_their_mean_size": null}, "PBEsol against r²SCAN+rVV10": {"on_each_member's_sign": {"agree": 2, "disagree": 0}, "on_each_pair's_order": {"agree": 0, "disagree": 0, "too_close_to_tell": 1}, "mean_difference": -36.3, "mean_absolute_difference_as_percent_of_the_mean_size": 19.3, "mean_absolute_difference_in_changes_between_members_as_percent_of_their_mean_size": null}, "LDA against r²SCAN+rVV10": {"on_each_member's_sign": {"agree": 2, "disagree": 0}, "on_each_pair's_order": {"agree": 0, "disagree": 0, "too_close_to_tell": 1}, "mean_difference": -40.0, "mean_absolute_difference_as_percent_of_the_mean_size": 21.3, "mean_absolute_difference_in_changes_between_members_as_percent_of_their_mean_size": null}, "HSE06 against r²SCAN+rVV10": {"on_each_member's_sign": {"agree": 2, "disagree": 0}, "on_each_pair's_order": {"agree": 0, "disagree": 0, "too_close_to_tell": 1}, "mean_difference": -0.2, "mean_absolute_difference_as_percent_of_the_mean_size": 1.0, "mean_absolute_difference_in_changes_between_members_as_percent_of_their_mean_size": null}}}, {"quantity": "the barrier on the lowest free path found, in meV per formula unit", "methods_and_checks": ["DFT, from structures that the learned potential PET-MAD proposed. Each semilocal functional has its own relaxations, and any other method is a single point on those of r²SCAN+rVV10. A barrier is its top over the starting state, so it leaves out the larger climb from any lower structure on the way. On a free path the rows of atoms needn't reverse in step, so its barrier depends on the cell's size. The main method is r²SCAN+rVV10. The other methods have only the saddle that is highest in the main one. Barriers have no measured values. The nearest checks against measurements follow, for r²SCAN+rVV10. The steepest slope of a uniform reversal's energy against its polarisation, in stress-free cells, against alloy films' coercive fields: 4.0 times as large on 9 values (mark 50%). This missed our marks. In clamped AlScN it's 6 times. Films switch by nuclei and moving walls. That slope's relative changes, against those of coercive fields: the changes are 39% off; 12 of 14 go the right way. This met our marks."], "members": [{"member": "Ta", "r²SCAN+rVV10": 70.1, "r²SCAN": 67.4, "PBEsol": 67.7, "LDA": 70.3, "HSE06": 67.0}, {"member": "V", "r²SCAN+rVV10": 66.1, "r²SCAN": 62.6, "PBEsol": 65.6, "LDA": 68.6, "HSE06": 64.1}], "agreement": {"margin": 2.0, "all methods": {"on_each_member's_sign": {"agree": 2, "disagree": 0}, "on_each_pair's_order": {"agree": 0, "disagree": 0, "too_close_to_tell": 1}}, "r²SCAN against r²SCAN+rVV10": {"on_each_member's_sign": {"agree": 2, "disagree": 0}, "on_each_pair's_order": {"agree": 1, "disagree": 0}, "mean_difference": -3.1, "mean_absolute_difference_as_percent_of_the_mean_size": 4.6, "mean_absolute_difference_in_changes_between_members_as_percent_of_their_mean_size": 20.0}, "PBEsol against r²SCAN+rVV10": {"on_each_member's_sign": {"agree": 2, "disagree": 0}, "on_each_pair's_order": {"agree": 1, "disagree": 0}, "mean_difference": -1.45, "mean_absolute_difference_as_percent_of_the_mean_size": 2.1, "mean_absolute_difference_in_changes_between_members_as_percent_of_their_mean_size": 47.5}, "LDA against r²SCAN+rVV10": {"on_each_member's_sign": {"agree": 2, "disagree": 0}, "on_each_pair's_order": {"agree": 0, "disagree": 0, "too_close_to_tell": 1}, "mean_difference": 1.35, "mean_absolute_difference_as_percent_of_the_mean_size": 2.0, "mean_absolute_difference_in_changes_between_members_as_percent_of_their_mean_size": 57.5}, "HSE06 against r²SCAN+rVV10": {"on_each_member's_sign": {"agree": 2, "disagree": 0}, "on_each_pair's_order": {"agree": 1, "disagree": 0}, "mean_difference": -2.55, "mean_absolute_difference_as_percent_of_the_mean_size": 3.7, "mean_absolute_difference_in_changes_between_members_as_percent_of_their_mean_size": 27.5}}}, {"quantity": "the polarisation that reverses by the layered hexagonal structure, in μC/cm²", "methods_and_checks": ["DFT, from structures that the learned potential PET-MAD proposed. Each semilocal functional has its own relaxations, and any other method is a single point on those of r²SCAN+rVV10. The nearest checks against measurements follow, for r²SCAN+rVV10. The polarisation, against the remanent one of AlScN, AlBN, AlYN, AlGdN, GaScN and ZnMgO films: 7% off on 15 values (mark 10%); the changes are 37% off; 6 of 6 go the right way. This met our marks."], "members": [{"member": "Ta", "r²SCAN+rVV10": 125.7, "r²SCAN": 125.6, "PBEsol": 124.6, "LDA": 126.4}, {"member": "V", "r²SCAN+rVV10": 126.9, "r²SCAN": 126.6, "PBEsol": 125.7, "LDA": 127.6}], "agreement": {"margin": 0.3, "all methods": {"on_each_member's_sign": {"agree": 2, "disagree": 0}, "on_each_pair's_order": {"agree": 1, "disagree": 0}}, "r²SCAN against r²SCAN+rVV10": {"on_each_member's_sign": {"agree": 2, "disagree": 0}, "on_each_pair's_order": {"agree": 1, "disagree": 0}, "mean_difference": -0.2, "mean_absolute_difference_as_percent_of_the_mean_size": 0.2, "mean_absolute_difference_in_changes_between_members_as_percent_of_their_mean_size": 16.7}, "PBEsol against r²SCAN+rVV10": {"on_each_member's_sign": {"agree": 2, "disagree": 0}, "on_each_pair's_order": {"agree": 1, "disagree": 0}, "mean_difference": -1.15, "mean_absolute_difference_as_percent_of_the_mean_size": 0.9, "mean_absolute_difference_in_changes_between_members_as_percent_of_their_mean_size": 8.3}, "LDA against r²SCAN+rVV10": {"on_each_member's_sign": {"agree": 2, "disagree": 0}, "on_each_pair's_order": {"agree": 1, "disagree": 0}, "mean_difference": 0.7, "mean_absolute_difference_as_percent_of_the_mean_size": 0.6, "mean_absolute_difference_in_changes_between_members_as_percent_of_their_mean_size": 0.0}}}]}